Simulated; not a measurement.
{"formula": "RbPbBr3", "space_group": "Cmcm", "property": "band gap", "method": {"name": "HSE06, without phonons or spin–orbit coupling, but for the values that name the coupling", "program": "dft", "known_error": "In our tests on 56 compounds of Tl, Pb or Bi, HSE06 without spin–orbit coupling missed the measured gap by 0.5 eV on average, and was usually too wide."}, "notes": ["HSE06's band edges were sought on its k-mesh, at points where the ground state's bands lie at or near their edges, and where its own levels pointed to a narrower gap. So a place that symmetry doesn't fix is usually taken from those bands, and is only rough.", "The change that spin–orbit coupling makes to the gap is from HSE06 made self-consistent with it.", "If this is a halide perovskite, its gap with the coupling is far too narrow: in our tests by 0.5 eV with germanium, and in static cubic cells by 1.1 to 2.1 with tin and 1.5 with lead.", "Coordinates of k are in the reciprocal axes of the conventional cell."], "structure": {"cell": {"a": 4.418, "b": 14.231, "c": 11.259}, "sites": [["Rb", "4c", 0, 0.25, 0.25], ["Pb", "4a", 0, 0, 0], ["Br", "4c", 0, 0.9318, 0.25], ["Br", "8f", 0, 0.3583, 0.5514]], "relaxed_in": "r²SCAN+rVV10", "starting_structure": "a calculated one from the Materials Project"}, "values": {"band_gap_eV": 3.55, "gap_type": "indirect", "valence_top_at": "near k = (0.27, 0, 0)", "conduction_bottom_at": "zone-boundary point k = (0, 1, 0)", "least_direct_gap_eV": 3.64, "least_direct_gap_at": "zone-boundary point k = (0, 1, 0)", "band_gap_with_spin_orbit_eV": 2.75, "least_direct_gap_with_spin_orbit_eV": 2.82}, "ground_state": {"method": "r²SCAN+rVV10", "program": "dft", "energy_above_hull_meV_per_atom": 8, "band_gap_eV": 3.13, "band_gap_with_spin_orbit_eV": 2.34, "magnetic_order": "none"}, "run_times": {"this_property": ["HSE06 single point with band energies, 2 runs (10 atoms): 5 s (12 k-points, bands at 2 k-points) and 25 s (20 k-points, bands at 6 k-points) on 16 vCPUs.", "HSE06+SOC single point with band energies (10 atoms, 12 k-points, bands at 2 k-points): 54 s on 16 vCPUs (Intel Xeon).", "Together these used 22 vCPU-minutes."]}}